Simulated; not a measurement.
{"formula": "Cs6OCl4", "space_group": "R-3c", "property": "electronic permittivity and Born charges", "method": {"name": "HSE06 perturbation theory, with the ions held, on the structure from r²SCAN+rVV10", "program": "dft", "known_error": "In our tests of HSE06 on 19 crystals without moments, the electronic permittivity was typically 2% from the measured one, and at worst 35% too low."}, "notes": ["The indices and the reflectance, at normal incidence, hold well below the gap and above the vibrations, and the polarisability is by Clausius and Mossotti's relation. A single permittivity is a mean over directions, and the single index and the reflectance follow from the mean electronic permittivity. The principal indices are listed lowest first, and the birefringence is their spread.", "Tensors have x along a and y in the plane of a and b, and a Born tensor is that of the atom at its site's listed position, with a row for each direction of the field. An element's sites are numbered in the structure's order.", "The structure's stability wasn't tested in HSE06.", "The remaining notes are on the crystal's structure and ground state.", "The gap in r²SCAN+rVV10 is typically 20 to 30% too narrow, by our tests."], "structure": {"cell": {"a": 13.091, "c": 16.623}, "sites": [["Cs", "36f", 0.0334, 0.1907, 0.4008], ["O", "6b", 0, 0, 0], ["Cl", "6a", 0, 0, 0.25], ["Cl", "18e", 0.3834, 0, 0.25]], "relaxed_in": "r²SCAN+rVV10", "starting_structure": "a measured one from the Crystallography Open Database"}, "values": {"electronic_permittivity": 2.62, "refractive_index": 1.62, "principal_refractive_indices": [1.617, 1.617, 1.618], "birefringence": 0.001, "reflectance_below_the_gap": 0.056, "electronic_polarisability_Å3_per_formula_unit": 34.4, "electronic_permittivity_tensor": [[2.61, 0, 0], [0, 2.61, 0], [0, 0, 2.62]], "born_charges_e": [{"site": "Cs", "mean": 1.27, "tensor": [[1.16, -0.13, 0.1], [-0.12, 1.35, -0.18], [0.1, -0.17, 1.3]]}, {"site": "O", "mean": -2.48, "tensor": [[-2.46, -0.02, 0], [0.02, -2.46, 0], [0, 0, -2.52]]}, {"site": "Cl1", "mean": -1.26, "tensor": [[-1.08, 0, 0], [0, -1.08, 0], [0, 0, -1.61]]}, {"site": "Cl2", "mean": -1.3, "tensor": [[-1.26, 0, 0], [0, -1.41, -0.15], [0, -0.13, -1.22]]}]}, "ground_state": {"method": "r²SCAN+rVV10", "program": "dft", "energy_above_hull_meV_per_atom": 7, "magnetic_order": "none"}, "run_times": {"this_property": ["HSE06 single point (22 atoms, 2×2×2 k-mesh): 26 s on 16 vCPUs (AMD EPYC).", "HSE06 DFPT permittivity and Born charges with their ground state (22 atoms, 2×2×2 k-mesh, further k-points of its own for the field's response): 1.7 min on 32 vCPUs (Intel Xeon).", "Together these used 62 vCPU-minutes."]}}